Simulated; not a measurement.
{"formula": "CdInPSe", "space_group": "R3m", "property": "surface energy and band edges", "of": {"face": "(1 0 -1 1)", "terminations": ["half a plane of Se, with In at 0.45 Å beneath it as cut", "half a plane of Se, with Cd at 1.38 Å beneath it as cut"]}, "method": {"name": "r²SCAN+rVV10 on a slab", "program": "dft"}, "notes": ["The cut leaves half of one plane on each side, and a face that ends in a whole plane can have very different values.", "The cut breaks 5.0 Cd–Se (2.65 Å), 3.3 In–P (2.55 Å) and 1.7 In–Se (2.64 Å) bonds per nm², for the two new faces together.", "The slab's two sides differ, so its energy and stress are their means, and any pair of numbers is in the order of the terminations.", "The slab is bare and stoichiometric. A learned potential (PET-OMat) chose its cut."], "caution": "Some of these results are doubtful; see the notes after them.", "structure": {"cell": {"a": 4.211, "c": 20.953}, "sites": [["Cd", "3a", 0, 0, 0], ["In", "3a", 0, 0, 0.4903], ["P", "3a", 0, 0, 0.1207], ["Se", "3a", 0, 0, 0.6165]], "relaxed_in": "r²SCAN+rVV10", "starting_structure": "a calculated one, made by putting other elements into a structure from the Materials Project or the Crystallography Open Database and relaxing it with the learned potential PET-OMat", "slab": {"atoms": 48, "thickness_A": 21.6, "surface_cell": {"a": 7.4, "b": 8.42, "gamma": 73.5}}}, "values": {"mean_surface_energy_J_per_m2": null, "ionisation_energy_eV": null, "electron_affinity_eV": null}, "ground_state": {"method": "r²SCAN+rVV10", "program": "dft", "energy_above_hull_meV_per_atom": 18, "magnetic_order": "none"}, "notes_on_the_results": {"notes": ["As cut, the slab has an electric field inside, from a polar cut or from charge that passes between its sides, and it wasn't relaxed. Another termination of this face needn't have one. Such a field tilts a slab's levels, and makes its energy depend on its thickness. So its figures are unreliable, and none is given as a value.", "The remaining notes are on the crystal's structure and ground state.", "At its size, the gap in r²SCAN+rVV10 is typically 20 to 40% too narrow, by our tests, and can be under half the real one."], "on_the_method": {"known_error": "None applies, since it gives no value."}}, "run_times": {"this_property": ["The learned potential PET-OMat, first guess at the structure, which DFT may not use (4 atoms): 7 s on 4 vCPUs (AMD EPYC).", "The learned potential PET-OMat, screening and relaxations of candidate slabs, 3 runs (at most 128 atoms): from 29 s (1 face) to 2.7 min (12 faces) on 16 vCPUs (AMD EPYC), summing to 4.2 min.", "r²SCAN+rVV10 relaxation in a fixed cell, 7 runs (cell with vacuum): from 28 s (16 atoms, 18 k-points, 5 steps) to 82 s (24 atoms, 45 k-points, 4 steps) on 16 vCPUs (AMD EPYC), summing to 6.2 min.", "r²SCAN+rVV10 single point, 14 runs: from 20 s (28 atoms, 9 k-points, cell with vacuum) to 4.6 min (48 atoms, 56 k-points, cell with vacuum) on 16 vCPUs (AMD EPYC), summing to 17 min.", "r²SCAN+rVV10 single point, 6 runs: from 12 s (4 atoms, 256 k-points) to 90 s (4 atoms, 1,976 k-points) on 4 vCPUs (AMD EPYC), summing to 3.3 min.", "r²SCAN+rVV10 single point with band energies, 2 runs (40 atoms, cell with vacuum): 85 s (21 k-points, bands at 21 k-points) and 94 s (16 k-points, bands at 20 k-points) on 16 vCPUs (AMD EPYC).", "r²SCAN+rVV10 single point with band energies (4 atoms, 196 k-points, bands at 1 k-point): 8 s on 4 vCPUs (AMD EPYC).", "HSE06 single point with band energies (4 atoms, 196 k-points, bands at 1 k-point): 30 s on 16 vCPUs (AMD EPYC).", "HSE06 single point, 3 runs (cell with vacuum): from 8.9 min (16 atoms, 15 k-points) to 13 min (28 atoms, 8 k-points) on 16 vCPUs (AMD EPYC), summing to 33 min.", "Together these used 17 vCPU-hours.", "These runs were for 4 cuts of its faces together."]}}